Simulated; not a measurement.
{"material": "amorphous SiO₂/largely crystalline HfO₂ with an oxide layer of 50% Ce and 50% Gd, at 10.9×10¹⁴ cations/cm²", "family": "thinner and thicker dipole layers between amorphous silica and largely crystalline hafnia", "design": {"dopant": "Ce", "codopant": "Gd", "share": 50, "cations": 12}, "added_cations_1e14_per_cm2": {"Ce": 5.44, "Gd": 5.44}, "method": "Learned potentials made this structure. NEP89 quenched the two films, and PET-MAD relaxed them, and then, with every mass set to 25 u, melted the middle of the stack at 5000 K, held it at 3200 K for 4.5 ps, cooled it to 1400 K in 9 ps and then to 100 K, and relaxed it. r²SCAN in VASP at 420 eV (PAW, Γ point, dipole correction) then relaxed it for up to 12 steps, towards 0.12 eV/Å. Atoms tagged 0 stayed where the potentials put them, and those tagged 2 moved as one body. A threshold shift is the vacuum step of a blank, which is the same stack with a layer of HfO₂, less this stack's. The learned potential is poor for open 4f shells, so it melted Y in place of Gd, and only the DFT relaxation tells the two apart. There Gd is trivalent, with its 4f electrons held in the core, so their levels are left out of the gap. Our DFT code has no PAW file of Eu, Gd or Yb with 4f in the core, so VASP calculated these cells. The undoped ones are our DFT code's. The blank's layer has as many cations as this one. What HSE06 adds to the blank is taken from a blank with eight. No cell was tested for whether bonds still join the silica to the hafnia.", "check_against_measurements": "At this dose the method failed its check. With La, Al and Y, mean shifts from the blank were 0.37 V off, where predicting no shift gives 0.29, though the three came out in the measured order. From the stack with no layer, which wasn't the check's zero, they were 0.20 V off. The measured values were interpolated or scaled from other doses, and the other elements and quantities are unchecked at this one. No measured shift was compared for Ce. Measured with Gd alone, in other stacks: about −0.35 V from a cap of unknown dose, though +0.11 V without the gate's silicon overlayer (Caraveo-Frescas et al., Applied Physics Letters, 2012).", "limits": "There is no silicon channel, gate metal or fixed charge, and the layer was put at the interface by hand. The potentials have no explicit long-range electrostatics. PET-MAD's energies favour large dipoles more than r²SCAN's do, so it probably exaggerates differences between layers. The slab's free faces can set its gap. The melt's height is fixed by an assumed volume for each oxide, which the added thickness mostly repeats.", "note": "This is one small glass. Its step scatters from glass to glass by 0.6 to 1.2 V, depending on the layer, so only the mean of many is a prediction. A state's shares are of its weight inside VASP's PAW spheres, and another division would give other shares.", "zero_of_the_shifts": "The blank only adds HfO₂ to HfO₂, which should shift nothing, yet its vacuum step lies 0.41 ± 0.05 V from that of the stack with no layer, for an unknown cause. So the zero of these shifts is unsure by about that much, and those from the blank were mostly more negative than the measured ones.", "threshold_shift_of_all_cells_V": {"mean": -0.702, "standard_error": 0.07, "cells": 125, "mean_from_the_stack_with_no_layer": -0.285}, "r2SCAN": {"vacuum_step_hafnia_less_silica_eV": -1.908, "slab_gap_eV": 1.334, "highest_filled_state_shares": {"Si": 0.0, "O": 0.79, "Hf": 0.0, "Ce": 0.17, "Gd": 0.03}, "lowest_empty_state_shares": {"Si": 0.0, "O": 0.01, "Hf": 0.0, "Ce": 0.99, "Gd": 0.0}, "threshold_shift_V": -0.237, "largest_force_left_eV_per_angstrom": 0.155, "dopants": {"Ce": {"effective_coordination_number": 4.87, "oxygen_bond_angstrom": 2.241, "share_of_its_oxygens_on_Si": 0.45, "share_of_its_oxygens_on_Hf": 0.34}, "Gd": {"effective_coordination_number": 5.36, "oxygen_bond_angstrom": 2.291, "share_of_its_oxygens_on_Si": 0.46, "share_of_its_oxygens_on_Hf": 0.39}}, "Si_O_Si_bridges": 38, "oxygens_on_one_Si": 20, "O_O_bonds": 0}, "structure_from_the_learned_potentials": {"cell_angstrom": [10.5, 10.5, 31.0], "elements": "Si O O Si O O Si O O O O O O O O O O O Si Si O Si O O O O Si Si O O Si O O Si Si O Si O Si Si O O O O Si Si O O O O O O O Si Si O O O Si Si Si O O Si O O O Si O O O Si O Hf Hf O Hf O O O Hf O O Hf O O O O O O Hf Hf Hf O O O O Hf O Hf Hf O O Hf Hf O O Hf O Hf Hf O Hf O Hf O Hf O O O O O Hf O O Hf O O O Hf O O O O O O O O O O O Hf O Hf O O O Ce O O Ce Gd O O Ce O Ce O Ce O Gd O Gd O O O Gd Ce O O O O Gd O O O Gd", "tags": "110110010111001001101111011001000100010100000111100100100011011010001010111222122112212221121211222211121221122221121111221122121121211221221112111111111111111111111111111111111", "positions_angstrom": [[2.039, 9.423, 14.8], [3.485, 6.756, 9.881], [6.627, 9.704, 5.533], [7.915, 9.571, 14.009], [5.222, 9.164, 19.868], [6.718, 4.893, 7.727], [4.509, 2.993, 8.44], [5.876, 2.938, 9.307], [7.6, 8.615, 7.825], [7.264, 8.606, 15.216], [7.474, 5.874, 12.586], [6.558, 9.767, 10.104], [5.556, 5.339, 5.39], [1.045, 4.351, 6.051], [3.714, 9.523, 9.86], [8.348, 3.036, 8.39], [1.243, 9.675, 5.664], [7.53, 4.712, 10.289], [0.922, 6.641, 14.939], [0.204, 8.68, 6.44], [9.618, 6.236, 11.161], [5.827, 9.661, 11.576], [0.796, 10.462, 14.623], [7.913, 2.92, 12.748], [4.457, 6.346, 7.509], [5.095, 8.188, 11.54], [3.679, 8.085, 10.766], [7.862, 9.688, 6.61], [9.864, 2.401, 6.353], [10.262, 3.125, 10.813], [4.021, 10.445, 8.55], [7.293, 3.114, 5.942], [2.915, 6.08, 5.417], [0.558, 2.273, 9.747], [3.371, 5.82, 8.572], [4.822, 3.277, 6.861], [7.117, 3.914, 8.971], [0.836, 9.677, 10.737], [1.555, 5.878, 6.306], [8.017, 6.075, 11.05], [3.652, 4.265, 8.99], [3.831, 10.454, 5.429], [1.917, 5.953, 7.887], [3.85, 1.557, 8.639], [6.113, 4.17, 6.388], [0.861, 1.599, 14.942], [7.361, 7.26, 10.141], [9.112, 8.604, 13.462], [3.285, 10.152, 14.101], [1.891, 1.73, 6.282], [5.171, 9.845, 7.568], [10.355, 0.921, 9.085], [8.015, 0.734, 7.098], [0.844, 2.901, 6.787], [3.698, 9.08, 17.38], [9.223, 9.119, 5.932], [2.683, 10.059, 7.714], [0.941, 3.118, 8.4], [10.456, 9.839, 9.392], [7.613, 8.699, 9.46], [2.395, 0.167, 6.227], [1.539, 8.006, 14.185], [2.341, 9.062, 16.383], [8.362, 2.306, 6.919], [8.118, 0.5, 14.679], [4.749, 7.971, 5.51], [0.517, 7.113, 6.049], [4.431, 6.442, 5.895], [4.533, 7.704, 17.581], [0.293, 8.938, 8.047], [9.072, 9.184, 9.957], [5.069, 9.499, 5.969], [0.122, 1.662, 19.704], [6.554, 2.163, 21.466], [9.154, 0.087, 19.397], [3.79, 9.033, 23.791], [4.908, 7.284, 24.08], [6.273, 0.282, 25.552], [8.537, 4.446, 14.814], [3.789, 5.538, 23.791], [4.906, 0.283, 24.077], [6.065, 5.366, 14.985], [7.87, 3.52, 17.968], [7.571, 9.027, 25.18], [3.79, 2.035, 23.789], [7.617, 7.229, 21.768], [9.041, 5.53, 23.791], [6.317, 2.027, 23.593], [8.715, 0.277, 25.602], [0.108, 8.928, 19.889], [9.019, 7.353, 20.283], [2.323, 9.032, 25.184], [1.178, 5.672, 21.406], [3.466, 3.785, 25.604], [10.344, 7.309, 21.974], [5.185, 3.813, 21.86], [8.715, 3.776, 25.601], [4.905, 3.786, 24.077], [8.72, 7.279, 25.608], [7.568, 2.027, 25.178], [1.186, 1.768, 17.845], [0.571, 3.641, 18.114], [5.268, 5.402, 19.749], [2.32, 2.034, 25.179], [3.991, 0.411, 20.019], [1.024, 3.784, 25.553], [9.042, 9.027, 23.791], [1.191, 9.056, 21.553], [10.429, 0.225, 22.004], [10.159, 7.279, 24.083], [10.155, 3.779, 24.078], [1.071, 9.022, 23.6], [7.57, 5.528, 25.18], [3.996, 4.167, 17.835], [6.34, 8.887, 21.515], [3.472, 7.286, 25.61], [1.118, 1.908, 21.494], [7.714, 3.861, 21.464], [0.019, 6.056, 13.713], [2.97, 1.737, 18.766], [6.319, 9.025, 23.596], [6.278, 7.279, 25.554], [4.026, 3.666, 19.872], [2.857, 2.664, 21.171], [6.274, 3.782, 25.552], [2.32, 5.534, 25.183], [10.3, 2.018, 16.085], [1.067, 2.027, 23.595], [2.592, 5.138, 20.071], [0.472, 8.432, 17.771], [6.318, 5.529, 23.595], [1.866, 7.181, 18.373], [1.068, 5.528, 23.598], [0.2, 3.766, 21.798], [10.386, 5.796, 19.907], [3.466, 0.285, 25.602], [9.04, 2.026, 23.788], [5.102, 7.254, 21.855], [1.029, 7.278, 25.559], [1.024, 0.284, 25.553], [8.107, 1.528, 20.388], [6.51, 5.523, 21.369], [5.339, 2.025, 19.856], [10.156, 0.278, 24.078], [7.854, 5.775, 19.742], [4.804, 10.146, 16.836], [2.341, 7.427, 21.377], [8.164, 6.452, 14.821], [4.748, 0.363, 11.757], [8.996, 8.156, 18.282], [4.423, 1.421, 15.338], [2.027, 5.157, 17.62], [6.85, 9.696, 12.791], [10.434, 7.256, 16.116], [6.874, 8.646, 17.414], [1.986, 5.651, 15.551], [2.626, 0.337, 11.825], [7.187, 6.653, 16.99], [9.11, 3.838, 19.616], [5.397, 0.309, 21.89], [0.19, 7.886, 12.11], [1.934, 1.742, 10.522], [6.068, 4.717, 17.178], [0.83, 2.405, 13.577], [2.505, 8.302, 11.812], [3.003, 9.532, 18.782], [8.145, 1.873, 16.322], [6.444, 3.843, 13.598], [4.484, 2.452, 13.7], [2.217, 1.753, 15.929], [7.896, 0.196, 17.821], [7.982, 9.268, 20.406], [3.83, 7.208, 19.764], [0.205, 10.454, 17.799], [6.143, 2.74, 15.841], [2.482, 0.08, 21.292], [9.898, 3.896, 12.751]]}, "structure_after_r2SCAN": {"cell_angstrom": [10.5, 10.5, 31.0], "elements": "Si O O Si O O Si O O O O O O O O O O O Si Si O Si O O O O Si Si O O Si O O Si Si O Si O Si Si O O O O Si Si O O O O O O O Si Si O O O Si Si Si O O Si O O O Si O O O Si O Hf Hf O Hf O O O Hf O O Hf O O O O O O Hf Hf Hf O O O O Hf O Hf Hf O O Hf Hf O O Hf O Hf Hf O Hf O Hf O Hf O O O O O Hf O O Hf O O O Hf O O O O O O O O O O O Hf O Hf O O O Ce O O Ce Gd O O Ce O Ce O Ce O Gd O Gd O O O Gd Ce O O O O Gd O O O Gd", "tags": "110110010111001001101111011001000100010100000111100100100011011010001010111222122112212221121211222211121221122221121111221122121121211221221112111111111111111111111111111111111", "positions_angstrom": [[2.27, 9.226, 14.662], [3.514, 6.752, 9.89], [6.627, 9.704, 5.533], [8.023, 9.506, 13.94], [5.58, 9.068, 19.64], [6.718, 4.893, 7.727], [4.509, 2.993, 8.44], [5.873, 2.942, 9.309], [7.6, 8.615, 7.825], [7.397, 8.557, 15.162], [7.616, 5.836, 12.568], [6.606, 9.75, 10.109], [5.556, 5.339, 5.39], [1.045, 4.351, 6.051], [3.754, 9.51, 9.848], [8.348, 3.036, 8.39], [1.243, 9.675, 5.664], [7.532, 4.688, 10.297], [1.065, 6.462, 14.824], [0.204, 8.68, 6.44], [9.696, 6.192, 11.029], [5.866, 9.668, 11.572], [1.014, 10.256, 14.451], [7.951, 2.826, 12.788], [4.457, 6.346, 7.509], [5.135, 8.191, 11.551], [3.729, 8.092, 10.757], [7.862, 9.688, 6.61], [9.864, 2.401, 6.353], [10.223, 3.076, 10.781], [4.021, 10.445, 8.55], [7.293, 3.114, 5.942], [2.915, 6.08, 5.417], [0.543, 2.252, 9.716], [3.371, 5.82, 8.572], [4.822, 3.277, 6.861], [7.117, 3.914, 8.971], [0.882, 9.703, 10.701], [1.555, 5.878, 6.306], [8.096, 6.041, 11.009], [3.652, 4.265, 8.99], [3.831, 10.454, 5.429], [1.917, 5.953, 7.887], [3.85, 1.557, 8.639], [6.113, 4.17, 6.388], [1.075, 1.392, 14.771], [7.395, 7.236, 10.142], [9.174, 8.517, 13.354], [3.508, 9.991, 13.998], [1.891, 1.73, 6.282], [5.171, 9.845, 7.568], [10.34, 0.909, 9.056], [8.015, 0.734, 7.098], [0.844, 2.901, 6.787], [3.936, 8.935, 17.231], [9.223, 9.119, 5.932], [2.683, 10.059, 7.714], [0.941, 3.118, 8.4], [10.467, 9.835, 9.379], [7.642, 8.674, 9.459], [2.395, 0.167, 6.227], [1.722, 7.809, 14.096], [2.566, 8.91, 16.258], [8.362, 2.306, 6.919], [8.348, 0.413, 14.593], [4.749, 7.971, 5.51], [0.517, 7.113, 6.049], [4.431, 6.442, 5.895], [4.781, 7.562, 17.397], [0.293, 8.938, 8.047], [9.109, 9.147, 9.964], [5.069, 9.499, 5.969], [0.414, 1.503, 19.538], [6.826, 2.029, 21.261], [9.428, -0.039, 19.238], [4.115, 8.9, 23.589], [5.232, 7.151, 23.878], [6.597, 0.148, 25.35], [8.612, 4.295, 14.866], [4.114, 5.405, 23.59], [5.23, 0.15, 23.876], [6.196, 5.39, 14.929], [8.072, 3.418, 17.889], [7.896, 8.894, 24.979], [4.115, 1.902, 23.588], [7.893, 7.114, 21.591], [9.365, 5.397, 23.59], [6.642, 1.894, 23.392], [9.04, 0.144, 25.401], [0.393, 8.794, 19.72], [9.298, 7.234, 20.13], [2.647, 8.898, 24.983], [1.446, 5.55, 21.235], [3.791, 3.652, 25.402], [10.619, 7.184, 21.797], [5.458, 3.686, 21.672], [9.04, 3.643, 25.4], [5.23, 3.653, 23.876], [9.045, 7.146, 25.407], [7.892, 1.894, 24.976], [1.419, 1.615, 17.652], [0.781, 3.473, 17.971], [5.579, 5.261, 19.559], [2.644, 1.9, 24.978], [4.227, 0.344, 19.814], [1.348, 3.651, 25.352], [9.367, 8.894, 23.589], [1.48, 8.909, 21.372], [10.738, 0.091, 21.818], [10.484, 7.146, 23.881], [10.48, 3.646, 23.877], [1.396, 8.889, 23.399], [7.895, 5.395, 24.979], [4.188, 4.052, 17.714], [6.628, 8.779, 21.323], [3.796, 7.153, 25.409], [1.425, 1.733, 21.302], [7.979, 3.727, 21.293], [0.075, 5.941, 13.64], [3.236, 1.502, 18.451], [6.643, 8.892, 23.395], [6.603, 7.146, 25.352], [4.325, 3.556, 19.702], [3.217, 2.323, 20.848], [6.598, 3.649, 25.35], [2.644, 5.401, 24.982], [10.542, 1.884, 15.904], [1.392, 1.894, 23.394], [2.883, 4.962, 19.988], [0.73, 8.304, 17.649], [6.643, 5.396, 23.394], [2.125, 7.066, 18.248], [1.393, 5.394, 23.396], [0.545, 3.614, 21.598], [10.678, 5.68, 19.732], [3.791, 0.152, 25.4], [9.364, 1.893, 23.586], [5.402, 7.136, 21.667], [1.353, 7.145, 25.357], [1.349, 0.15, 25.351], [8.397, 1.408, 20.231], [6.816, 5.399, 21.193], [5.63, 1.915, 19.636], [10.481, 0.145, 23.877], [8.149, 5.656, 19.6], [5.022, 10.03, 16.696], [2.601, 7.277, 21.223], [8.286, 6.383, 14.769], [4.783, 0.373, 11.715], [9.236, 8.111, 18.166], [4.638, 1.283, 15.191], [2.217, 5.04, 17.468], [6.878, 9.71, 12.806], [10.658, 7.082, 16.059], [7.09, 8.616, 17.36], [2.125, 5.413, 15.345], [2.637, 0.366, 11.798], [7.471, 6.605, 16.896], [9.402, 3.704, 19.472], [5.691, 0.189, 21.699], [0.255, 7.823, 12.009], [1.93, 1.746, 10.478], [6.283, 4.679, 17.092], [1.024, 2.144, 13.367], [2.544, 8.331, 11.785], [3.288, 9.358, 18.666], [8.35, 1.921, 16.133], [6.438, 3.85, 13.489], [4.553, 2.429, 13.612], [2.431, 1.556, 15.732], [8.155, 0.134, 17.685], [8.304, 9.166, 20.308], [4.118, 7.082, 19.617], [0.469, 10.312, 17.632], [6.264, 2.681, 15.683], [2.762, -0.107, 21.109], [9.961, 3.758, 12.77]]}, "run_times": ["melt and quench of 2 cells with the learned potential PET-MAD, 64 runs (177 atoms): 2,506 to 5,642 s each on 4 vCPUs (AMD EPYC, Intel Xeon).", "r²SCAN relaxation in VASP, 128 runs (177 atoms): 2,319 to 20,330 s each on 16 vCPUs (AMD EPYC, Intel Xeon).", "HSE06 single point in VASP, 4 runs (177 atoms): 1,984 to 5,320 s each on 16 vCPUs (AMD EPYC)."]}